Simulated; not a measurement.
{"formula": "C11H12ClF3N2O2RuS", "space_group": "P-1", "property": "effective masses", "method": {"name": "r²SCAN+rVV10 without spin–orbit coupling or phonons, as the bare bands' conductivity masses, averaged over each edge's carriers at 300 K", "program": "The DFT code and BoltzTraP2 26.3.1"}, "notes": ["A carrier's mass is the harmonic mean over directions.", "The distance to the next band is the least at one k-point, among the states within 0.1 eV of the edge.", "A density-of-states mass gives the effective density of states at 300 K, and can lie under the conductivity mass where a band isn't parabolic.", "Values are capped at 50 mₑ. A heavier mass is only rough, and the interpolation's noise can make it far too light.", "Coordinates of k are in the reciprocal axes of the conventional cell.", "The remaining notes are on the crystal's structure and ground state.", "In a crystal of molecules, the gap in r²SCAN+rVV10 was typically 35 to 45% narrower than by G₀W₀ in our tests."], "values": {"electron_mass_mₑ": 12, "electron_masses_by_direction_mₑ": {"at 11° from [110]": 6.5, "at 21° from [1−10]": 13, "at 8° from the normal to the ab plane": 35}, "electron_density_of_states_mass_mₑ": 6.3, "effective_density_of_conduction_states_at_300_K_per_cm3": 4e+20, "conduction_bottom_at": "zone-boundary point k = (0.5, 0.5, 0.5)", "distance_to_the_next_conduction_band_eV": 0.12, "hole_mass_mₑ": 17, "hole_masses_by_direction_mₑ": {"at 7° from a": 7.2, "at 13° from the normal to the ac plane": 32, "normal to the ab plane": "over 50"}, "hole_density_of_states_mass_mₑ": 12, "effective_density_of_valence_states_at_300_K_per_cm3": 9.9e+20, "valence_top_at": "Γ", "distance_to_the_next_valence_band_eV": 0.0}, "structure": {"cell": {"a": 6.869, "b": 8.079, "c": 13.763, "alpha": 76.89, "beta": 83.25, "gamma": 70.76}, "sites": [["N", "2i", 0.1562, 0.3554, 0.1987], ["N", "2i", 0.3511, 0.382, 0.3783], ["H", "2i", 0.0596, 0.3659, 0.0549], ["H", "2i", 0.043, 0.6953, 0.4639], ["H", "2i", 0.1959, 0.5625, 0.565], ["H", "2i", 0.1352, 0.1529, 0.1338], ["H", "2i", 0.1954, 0.7266, 0.7011], ["H", "2i", 0.215, 1.0123, 0.5919], ["H", "2i", 0.2843, 0.7215, 0.4727], ["H", "2i", 0.3496, 0.6175, 0.8668], ["H", "2i", 0.4009, 0.1886, 0.6502], ["H", "2i", 0.4121, 0.1573, 0.0075], ["H", "2i", 0.4162, 0.3667, 0.0225], ["H", "2i", 0.4435, 0.9145, 0.1844], ["Ru", "2i", 0.4152, 0.199, 0.2895], ["C", "2i", 0.1352, 0.7091, 0.1419], ["C", "2i", 0.1714, 0.2785, 0.1092], ["C", "2i", 0.2014, 0.6234, 0.4857], ["C", "2i", 0.2624, 0.8096, 0.7291], ["C", "2i", 0.2908, 0.4886, 0.4269], ["C", "2i", 0.2724, 0.9729, 0.6665], ["C", "2i", 0.3503, 0.7473, 0.8237], ["C", "2i", 0.3764, 0.072, 0.6999], ["C", "2i", 0.3913, 0.2417, 0.0621], ["C", "2i", 0.4607, 0.8463, 0.8552], ["C", "2i", 0.4669, 0.0126, 0.7945], ["O", "2i", 0.0505, 0.4229, 0.6994], ["O", "2i", 0.1687, 0.4076, 0.8657], ["S", "2i", 0.0016, 0.4551, 0.7995], ["Cl", "2i", 0.1789, 0.0761, 0.4006], ["F", "2i", -0.0143, 0.1219, 0.8616], ["F", "2i", 0.1978, 0.69, 0.0475], ["F", "2i", 0.3029, 0.6834, 0.1912]], "relaxed_in": "r²SCAN+rVV10", "starting_structure": "a measured one from the Crystallography Open Database"}, "ground_state": {"method": "r²SCAN+rVV10", "program": "dft", "energy_above_hull_meV_per_atom": 358, "magnetic_order": "none"}, "notes_on_the_results": {"notes": ["Holes, whose edge lies at Γ: 7.20 mₑ at 7° from a, 32.2 at 13° from the normal to the ac plane and 240 normal to the ab plane, with a harmonic mean of 17.2. Their density-of-states mass, with all bands and valleys, is 11.6 mₑ. At the edge's own wavevector, the next band lies 0.03 eV lower. Among the states within 0.1 eV of the edge, that vertical distance falls to zero."], "on_the_method": {"known_error": "We have no test on crystals of molecules or on bands as narrow as its electrons' and holes', whose masses depend strongly on the functional, and whose real carriers often hop as small polarons."}}, "run_times": {"this_property": ["r²SCAN+rVV10 single point with band energies, 5 runs (66 atoms, 18 k-points): from 8 s (bands at 1 k-point) to 85 s (bands at 320 k-points) on 16 vCPUs, summing to 3.7 min.", "BoltzTraP2, band interpolation and Boltzmann transport (66 atoms, 8 bands, 190 irreducible k-points): 4 s on 4 vCPUs (AMD EPYC).", "Together these used 59 vCPU-minutes."]}}